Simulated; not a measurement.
{"formula": "Ca3WN3", "space_group": "P6_3/m", "property": "electric field gradients and quadrupole couplings", "method": {"name": "r²SCAN", "program": "dft", "known_error": "In our tests on 74 crystals, none a known magnet or with a U, 83 quadrupole couplings lay typically 10% from the measured ones, but small ones can be far off, and in four salts with nearly degenerate d orbitals Fe's Mössbauer splittings were mostly 1.6 to 3 times too large."}, "notes": ["The gradients are for atoms at rest. Vzz is the tensor's principal value of largest size. A coupling is the size of eQVzz/h, for the isotope's tabulated quadrupole moment Q (Stone, IAEA, INDC(NDS)-0833, 2021).", "Spin–orbit coupling is left out, which can move the gradients at and beside W. In our tests it moved some heavy elements' by next to nothing, and Bi's in Bi₂Se₃ by over half.", "We haven't compared a gradient at W with measurement, so the known error doesn't cover it.", "The gradients are those of the magnetic state, whose order, uneven filling of the orbitals or slight distortion can give a site a gradient or an asymmetry that the structure's symmetry forbids. Where it makes a site's atoms differ, the largest is given. An NQR line leaves out the hyperfine field of that order, which would split it.", "The remaining notes are on the crystal's structure and ground state.", "r²SCAN can give a metal moments that are too large, or that the real one lacks, and can choose the wrong order."], "caution": "Some of these results are doubtful; see the notes after them.", "values": {"sites": {"Ca": {"Vzz_1e21_V_per_m2": 3.21, "asymmetry": 0.38, "isotope": "43Ca", "quadrupole_coupling_size_MHz": 3.17, "highest_NQR_line_MHz": 0.669}, "W": {"Vzz_1e21_V_per_m2": 70.7, "asymmetry": 0.0}, "N": {"Vzz_1e21_V_per_m2": 4.06, "asymmetry": 0.73, "Vzz_axis": "along c", "isotope": "14N", "quadrupole_coupling_size_MHz": 2.01, "highest_NQR_line_MHz": 1.87}}}, "structure": {"cell": {"a": 7.565, "c": 5.079}, "sites": [["Ca", "6h", 0.3432, 0.1218, 0.25], ["W", "2c", "1/3", "2/3", 0.25], ["N", "6h", 0.1391, 0.7487, 0.25]], "relaxed_in": "r²SCAN", "starting_structure": "a guess, made by putting other elements into another crystal's structure, and relaxing or resizing it with learned potentials"}, "ground_state": {"method": "r²SCAN", "program": "dft", "energy_above_hull_meV_per_atom": 73, "magnetic_order": "ferromagnetic", "kind_of_order_is_decided_in_this_method": false}, "notes_on_the_results": {"notes": ["By Löwdin's projections, N's p orbital along the axis of Vzz holds 1.32 electrons, and the two across it 1.46 each on average. These counts move charge from anions to cations, so they compare only between sites with like neighbours, and to about 0.03 electron. In our tests an imbalance of under 0.2 electron followed the gradient poorly.", "At Ca and W, a coarser mesh of k-points may change the gradient by up to a quarter, or by 0.04 × 10²¹ V/m² where it is small.", "The remaining notes are on the crystal's structure and ground state.", "Another structure of this formula, one built by analogy with a form of Ca₃CrN₃, in space group Cmcm, lies 51 meV per atom below the crystal."]}, "run_times": {"this_property": ["r²SCAN single point with electric field gradients, 2 runs (14 atoms, spin-polarised): 24 s (490 k-points) and 27 s (975 k-points) on 16 vCPUs (AMD EPYC).", "r²SCAN single point (14 atoms, 490 k-points, spin-polarised): 25 s on 16 vCPUs (AMD EPYC).", "Together these used 20 vCPU-minutes."]}}